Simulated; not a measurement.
{"formula": "RuIrZn", "space_group": "I4mm", "property": "Mössbauer parameters", "of": {"nucleus": "99Ru"}, "method": {"name": "r²SCAN", "program": "dft", "known_error": "In our tests its isomer shifts missed 11 measured ones by 0.06 mm/s on average, of a range of 1.9."}, "notes": ["The parameters are for atoms at rest. Velocities are for the γ ray of 89.4 keV. The coupling is eQVzz, for the excited level's tabulated quadrupole moment Q of +231 mb (Stone, IAEA, INDC(NDS)-0833, 2021).", "The isomer shift is against Ru metal, from the density at the nucleus by a straight line that is fitted to the measured shifts of 11 sites. Four of those are complex ions, which we calculated in salts of our own choice. We haven't compared this nucleus's calculated couplings with measured ones.", "Spin–orbit coupling is left out, which can move the gradients at and beside Ir. In our tests it moved some heavy elements' by next to nothing, and Bi's in Bi₂Se₃ by over half."], "values": {"sites": {"Ru": {"isomer_shift_mm_per_s": -0.2, "quadrupole_coupling_mm_per_s": -0.19, "Vzz_1e21_V_per_m2": -2.5, "asymmetry": 0, "Vzz_axis": "along c"}}}, "structure": {"cell": {"a": 2.72, "c": 11.268}, "sites": [["Ru", "2a", 0, 0, 0], ["Ir", "2a", 0, 0, 0.3459], ["Zn", "2a", 0, 0, 0.6726]], "relaxed_in": "r²SCAN", "starting_structure": "a calculated one from the Alexandria database"}, "ground_state": {"method": "r²SCAN", "program": "dft", "energy_above_hull_meV_per_atom": 88, "magnetic_order": "none"}, "notes_on_the_results": {"notes": ["By Löwdin's projections, Ru's d orbitals hold 7.39 electrons, and dxy + dx²−y² − (dxz + dyz)/2 − dz² is −0.19, with z along the axis of Vzz. These counts move charge from anions to cations, so they compare only between sites with like neighbours, and to about 0.03 electron. A positive imbalance makes Vzz more positive, but uneven p orbitals, which aren't counted, often outweigh it."]}, "run_times": {"this_property": ["r²SCAN single point with electric field gradients (3 atoms, 24,696 k-points): 20 s on 16 vCPUs (AMD EPYC).", "r²SCAN single point with electric field gradients (3 atoms, 9,000 k-points): 27 s on 4 vCPUs (AMD EPYC).", "r²SCAN single point (3 atoms, 5,400 k-points): 25 s on 4 vCPUs (AMD EPYC).", "Together these used 8.8 vCPU-minutes."]}}